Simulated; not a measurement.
{"material": "TiNi₂Ga on AlGaN₂(000-1)", "family": "contacts to nitride semiconductors", "design": {"semiconductor": "AlGaN2", "face": "(000-1)", "contact": "TiNi2Ga"}, "name": "TiNi₂Ga on AlGaN₂(000-1)", "semiconductor": "AlGaN2", "semiconductor_face": "(000-1)", "contact": "TiNi2Ga", "contact_structure": "relaxed from COD 1522461", "contact_space_group": "Fm-3m", "spin": "none, so any magnetic order is left out", "terminating_element": null, "segregated_element": null, "method": "Periodic cells of alternating semiconductor and contact, each with two interfaces and its own orientation of the contact, which takes the strain. The learned potential PET-MAD chose each cell's endings and arrangement. Our DFT code then relaxed all but the semiconductor's middle in r²SCAN (PAW, 480 eV). A barrier joins r²SCAN's Fermi level to the bulk's HSE06 band edges through the electrostatic potential in that middle, with spin–orbit coupling in the valence edge. It is the named face's, and the interface energy is the mean of that face's and the opposite one's. The interface energy is against the bulk semiconductor and the strained contact, whose strain energy is the learned potential's, at the chemical potentials given, which are in the middle of any range that is left free, and against the pure element for any added atoms. That with no reservoir has each cell at the potentials that favour it least, of those that the two crystals allow with the difference between the two mixed elements held as given. A relaxation has settled once its forces are under 0.12 eV/Å and the next step promises under 0.03 eV, or once they are under 0.35 eV/Å and two steps have gained under 0.03 eV.", "check_against_measurements": {"summary": "This method failed its comparison with measurements on such contacts. Against published electron barriers of 13 contacts on GaN and AlN, it was 1.16 eV off (root mean square), though studies of n-type and p-type layers differ by more than that among themselves. Within one study, the difference between two contacts was 1.00 eV off, which is worse than the 0.42 eV of predicting none. AlGaN₂, BN, most compounds and interface energies are unchecked. That comparison came before the search was made to favour stoichiometric faces, and a rerun of most of its cases was still worse than predicting none. The calculated gaps of GaN and AlN are 3.15 and 5.61 eV, against a measured 3.43 (Liu et al., MRS Proceedings) and 6.02 (Physical Review B 82, 075208, 2010). So these values are this method's, and aren't known to be a real contact's.", "properties": {}}, "notes": ["across this face the ordered alloy is a stack of pure planes, and each face is tried with only three of its four endings, so which parent compound's layer the contact meets, and a surplus of up to a plane, needn't be a preference", "on this polar face the barrier is rough, as the potential's slope in the semiconductor's middle is followed in a straight line to the face", "every interface is clean and at 0 K; the search lets the outer 3 to 4 Å of each crystal mix, which for a reactive metal can take up most or all of the contact, as that may be only 11 Å thick", "the search is short and can miss the lowest arrangement, and the barriers have no image lowering or band bending", "the k-mesh is shifted to leave out the zone's centre, so states at a band's very edge aren't sampled; a negative barrier means that the Fermi level lies in the band, and its size is rough", "VASP supplied the band edges' small steps from the k-mesh to the true extrema, and the spin–orbit shift", "the two mixed elements' chemical potentials differ as the energies of formation of AlN and GaN do, or as nearly as the contact allows", "in choosing the cells, any more or less N than a stoichiometric face has was priced at whichever end of the semiconductor's range of chemical potentials favours it least", "AlGaN₂ is an ordered crystal, which stands for the alloy with equal parts", "the search could add or remove outer atoms, so the element that meets the contact needn't be the one that usually ends this face"], "caution": "Some of these results are doubtful; see the notes after them.", "electron_barrier_eV": 1.39, "hole_barrier_eV": 2.79, "hse06_band_gap_eV": 4.18, "interface_energy_J_per_m2": 0.46, "interface_energy_with_no_reservoir_J_per_m2": 1.98, "values_are": "means over the cells", "cells_without_a_result": 0, "barrier_standard_error_eV": 0.19, "barrier_standard_error_is": "from the 0.27 eV by which such a contact's cells usually scatter", "chemical_potentials_against_the_elements_eV": {"Al": -2.6, "Ga": -0.65, "N": -0.65, "Ti": -0.8, "Ni": -0.4}, "cells": [{"contact_face": "(111)", "contact_strains_percent": [0.9, 0.9], "area_angstrom2": 60.0, "formula": "Al26Ga45N62Ni32Ti21", "electron_barrier_eV": 1.33, "hole_barrier_eV": 2.85, "interface_energy_J_per_m2": 0.3, "rough_electron_barrier_at_the_opposite_face_eV": 1.36, "k_mesh": [4, 4, 1], "largest_force_eV_per_angstrom": 0.097, "relaxation_settled": true, "thickest_mixed_layer_angstrom": 0.6, "contact_atoms": 69, "contact_atoms_over_3.6_angstrom_from_the_semiconductors": 43, "structure_from_the_learned_potential": {"lattice_angstrom": [[6.291, 5.448, 0.0], [-7.864, 2.724, 0.0], [-3.43, 1.505, 36.363]], "species": ["Ni", "Ni", "Ni", "Ga", "Ga", "Ga", "Ga", "Ni", "Ni", "Ni", "Ni", "Ni", "Ti", "Ti", "Ti", "N", "N", "Ti", "Ga", "N", "N", "N", "N", "Ti", "Ga", "Ga", "Ga", "Ga", "N", "N", "N", "N", "Ga", "N", "Ga", "N", "N", "Ga", "Al", "Al", "Al", "Al", "Al", "Al", "Al", "N", "N", "N", "N", "N", "N", "N", "Ga", "Ga", "Ga", "Ga", "Ga", "Ga", "Ga", "N", "N", "N", "N", "N", "N", "N", "Al", "Al", "Al", "Al", "Al", "Al", "Al", "N", "N", "N", "N", "N", "N", "N", "Ga", "Ga", "Ga", "Ga", "Ga", "Ga", "Ga", "N", "N", "N", "N", "N", "N", "N", "Al", "Al", "Al", "Al", "Al", "Al", "Al", "N", "N", "N", "N", "N", "N", "N", "Ga", "Ga", "Ga", "Ga", "Ga", "Ga", "Ga", "N", "N", "N", "N", "N", "N", "N", "Al", "Al", "Al", "Al", "Al", "Ti", "N", "N", "N", "N", "N", "N", "N", "Ti", "Ti", "Ti", "Ni", "Ni", "Ni", "Ni", "Ga", "Ga", "Ga", "Ga", "Ni", "Ni", "Ni", "Ni", "Ti", "Ti", "Ti", "Ti", "Ni", "Ni", "Ni", "Ni", "Ga", "Ga", "Ga", "Ga", "Ni", "Ni", "Ni", "Ni", "Ti", "Ti", "Ti", "Ti", "Ni", "Ni", "Ni", "Ni", "Ga", "Ga", "Ga", "Ga", "Ni", "Ni", "Ni", "Ni", "Ti", "Ti", "Ti", "Ti"], "cartesian_positions_angstrom": [[-0.729, 7.649, -13.472], [-3.905, 4.938, -13.435], [3.18, 6.235, -13.548], [-1.482, 5.386, -12.931], [-0.787, 1.337, -12.925], [-4.629, 2.669, -13.065], [2.335, 3.954, -12.86], [0.012, 3.583, -12.431], [4.725, 4.468, -12.383], [-6.242, 4.317, -12.038], [0.995, 5.988, -12.086], [-2.448, 3.178, -11.931], [-1.461, 7.704, -10.784], [3.289, 5.479, -10.61], [-3.353, 5.415, -10.647], [1.52, 6.265, -9.96], [-3.206, 3.587, -9.964], [-0.175, 2.258, -10.35], [-0.11, 4.908, -10.296], [-6.473, 3.696, -10.037], [-1.647, 6.093, -9.803], [3.221, 3.779, -9.813], [-1.345, 0.803, -9.882], [-4.781, 2.703, -10.47], [3.14, 3.633, -7.9], [0.012, 3.668, -7.961], [-1.593, 6.331, -7.859], [-1.55, 0.888, -7.907], [-4.728, 2.73, -7.36], [1.566, 2.728, -7.28], [-1.551, 8.162, -7.274], [-3.163, 5.417, -7.26], [-6.311, 3.662, -7.96], [0.003, 5.456, -7.24], [-3.113, 3.621, -7.978], [-1.562, 2.721, -7.299], [3.147, 5.465, -7.28], [1.56, 6.333, -7.928], [-4.719, 2.727, -5.406], [-3.152, 5.436, -5.363], [-1.57, 2.725, -5.379], [0.004, 5.448, -5.349], [0.01, -0.001, -5.367], [1.569, 2.724, -5.37], [3.147, 5.456, -5.369], [-6.284, 3.632, -4.825], [3.141, 3.635, -4.819], [-3.149, 3.62, -4.824], [-1.578, 6.353, -4.814], [-1.567, 0.908, -4.822], [-0.002, 3.63, -4.813], [1.574, 6.365, -4.822], [-6.291, 3.632, -2.846], [3.145, 3.632, -2.846], [-3.145, 3.632, -2.846], [-1.573, 6.356, -2.846], [-1.573, 0.908, -2.846], [0.0, 3.632, -2.846], [1.573, 6.356, -2.846], [-4.718, 2.724, -2.178], [-3.145, 5.448, -2.178], [-1.573, 2.724, -2.178], [0.0, 5.448, -2.178], [0.0, 0.0, -2.178], [1.573, 2.724, -2.178], [3.145, 5.448, -2.178], [-4.718, 2.724, -0.286], [-3.145, 5.448, -0.286], [-1.573, 2.724, -0.286], [0.0, 5.448, -0.286], [0.0, 0.0, -0.286], [1.573, 2.724, -0.286], [3.145, 5.448, -0.286], [-6.291, 3.632, 0.286], [3.145, 3.632, 0.286], [-3.145, 3.632, 0.286], [-1.573, 6.356, 0.286], [-1.573, 0.908, 0.286], [0.0, 3.632, 0.286], [1.573, 6.356, 0.286], [-6.291, 3.632, 2.252], [3.145, 3.632, 2.252], [-3.145, 3.632, 2.252], [-1.573, 6.356, 2.252], [-1.573, 0.908, 2.252], [0.0, 3.632, 2.252], [1.573, 6.356, 2.252], [-4.718, 2.724, 2.919], [-3.145, 5.448, 2.919], [-1.573, 2.724, 2.919], [0.0, 5.448, 2.919], [0.0, 0.0, 2.919], [1.573, 2.724, 2.919], [3.145, 5.448, 2.919], [-4.716, 2.718, 4.8], [-3.139, 5.447, 4.801], [-1.57, 2.72, 4.799], [0.0, 5.447, 4.801], [0.0, 0.006, 4.798], [1.566, 2.729, 4.799], [3.148, 5.455, 4.801], [-6.289, 3.634, 5.382], [3.145, 3.638, 5.373], [-3.139, 3.62, 5.387], [-1.567, 6.366, 5.385], [-1.573, 0.91, 5.426], [-0.012, 3.631, 5.41], [1.572, 6.349, 5.407], [-6.28, 3.642, 7.316], [-0.032, 3.645, 7.363], [-3.133, 3.595, 7.322], [3.145, 3.636, 7.296], [-1.553, 6.384, 7.323], [-1.561, 0.912, 7.379], [1.549, 6.344, 7.356], [1.576, 2.746, 7.973], [-1.582, 2.708, 8.133], [-3.14, 5.44, 7.912], [-4.717, 2.721, 8.002], [0.025, 0.027, 8.052], [-0.026, 5.452, 8.049], [3.142, 5.437, 8.068], [1.541, 2.751, 9.813], [-3.091, 5.388, 9.728], [0.131, 0.043, 9.93], [-4.736, 2.699, 9.868], [-0.073, 5.461, 9.962], [3.066, 5.391, 10.061], [3.231, 3.467, 10.539], [-1.648, 6.395, 10.444], [-6.187, 3.725, 10.503], [1.471, 6.383, 10.449], [0.048, 3.652, 10.472], [-1.518, 0.684, 10.701], [-3.239, 3.688, 10.506], [-1.574, 2.659, 10.208], [-4.922, 4.642, 11.93], [-2.927, 6.915, 11.923], [1.471, 6.037, 12.327], [-0.02, 3.589, 12.426], [4.068, 6.576, 12.568], [-2.602, 3.98, 12.339], [2.77, 4.282, 13.494], [-0.063, 1.416, 13.469], [-4.148, 2.584, 13.566], [-0.915, 5.568, 13.477], [-1.707, 3.128, 14.328], [-5.746, 4.618, 14.272], [-2.536, 7.482, 14.236], [1.294, 5.926, 14.63], [-6.502, 2.344, 15.077], [-2.579, 0.963, 15.151], [-3.348, 5.095, 14.79], [0.533, 3.689, 15.097], [2.903, 4.098, 15.952], [-0.989, 5.536, 16.009], [-0.2, 1.412, 15.966], [-4.134, 2.812, 16.012], [-5.731, 4.602, 16.815], [-1.774, 3.245, 16.806], [-2.597, 7.346, 16.779], [1.364, 5.979, 16.957], [-6.549, 2.362, 17.608], [-2.563, 1.005, 17.74], [-3.353, 5.073, 17.373], [0.564, 3.695, 17.703], [-1.038, 5.524, 18.474], [2.952, 4.128, 18.451], [-4.146, 2.836, 18.477], [-0.212, 1.439, 18.484], [-5.763, 4.603, 19.41], [-1.744, 3.235, 19.368], [-2.589, 7.396, 19.349], [1.383, 5.954, 19.357], [-6.526, 2.338, 20.201], [-2.552, 1.014, 20.266], [-3.36, 5.067, 20.084], [0.57, 3.681, 20.261], [-1.011, 5.508, 20.939], [2.958, 4.156, 20.891], [-4.186, 2.829, 20.93], [-0.189, 1.422, 20.934], [-1.882, 3.339, 21.915], [-5.62, 4.661, 21.948], [1.357, 5.968, 21.752], [-2.614, 7.242, 21.885]]}, "structure_relaxed_in_r2scan": {"lattice_angstrom": [[6.291, 5.448, 0.0], [-7.864, 2.724, 0.0], [-3.403, 1.481, 36.335]], "species": ["Ni", "Ni", "Ni", "Ga", "Ga", "Ga", "Ga", "Ni", "Ni", "Ni", "Ni", "Ni", "Ti", "Ti", "Ti", "N", "N", "Ti", "Ga", "N", "N", "N", "N", "Ti", "Ga", "Ga", "Ga", "Ga", "N", "N", "N", "N", "Ga", "N", "Ga", "N", "N", "Ga", "Al", "Al", "Al", "Al", "Al", "Al", "Al", "N", "N", "N", "N", "N", "N", "N", "Ga", "Ga", "Ga", "Ga", "Ga", "Ga", "Ga", "N", "N", "N", "N", "N", "N", "N", "Al", "Al", "Al", "Al", "Al", "Al", "Al", "N", "N", "N", "N", "N", "N", "N", "Ga", "Ga", "Ga", "Ga", "Ga", "Ga", "Ga", "N", "N", "N", "N", "N", "N", "N", "Al", "Al", "Al", "Al", "Al", "Al", "Al", "N", "N", "N", "N", "N", "N", "N", "Ga", "Ga", "Ga", "Ga", "Ga", "Ga", "Ga", "N", "N", "N", "N", "N", "N", "N", "Al", "Al", "Al", "Al", "Al", "Ti", "N", "N", "N", "N", "N", "N", "N", "Ti", "Ti", "Ti", "Ni", "Ni", "Ni", "Ni", "Ga", "Ga", "Ga", "Ga", "Ni", "Ni", "Ni", "Ni", "Ti", "Ti", "Ti", "Ti", "Ni", "Ni", "Ni", "Ni", "Ga", "Ga", "Ga", "Ga", "Ni", "Ni", "Ni", "Ni", "Ti", "Ti", "Ti", "Ti", "Ni", "Ni", "Ni", "Ni", "Ga", "Ga", "Ga", "Ga", "Ni", "Ni", "Ni", "Ni", "Ti", "Ti", "Ti", "Ti"], "cartesian_positions_angstrom": [[-0.746, 7.604, -13.353], [-3.936, 4.944, -13.411], [3.193, 6.258, -13.536], [-1.533, 5.364, -12.944], [-0.793, 1.325, -12.945], [-4.66, 2.681, -13.068], [2.323, 3.963, -12.88], [0.002, 3.598, -12.427], [4.702, 4.456, -12.361], [-6.28, 4.314, -12.032], [1.052, 6.005, -12.07], [-2.474, 3.194, -11.941], [-1.465, 7.722, -10.784], [3.31, 5.472, -10.626], [-3.343, 5.43, -10.652], [1.531, 6.282, -9.944], [-3.224, 3.591, -9.953], [-0.173, 2.237, -10.389], [-0.111, 4.917, -10.346], [-6.466, 3.692, -10.0], [-1.612, 6.09, -9.814], [3.243, 3.778, -9.802], [-1.353, 0.806, -9.868], [-4.787, 2.707, -10.5], [3.144, 3.637, -7.91], [0.009, 3.659, -7.991], [-1.587, 6.331, -7.884], [-1.545, 0.895, -7.914], [-4.732, 2.729, -7.345], [1.568, 2.732, -7.272], [-1.551, 8.157, -7.264], [-3.157, 5.42, -7.255], [-6.315, 3.665, -7.973], [0.006, 5.45, -7.246], [-3.122, 3.622, -7.993], [-1.568, 2.725, -7.289], [3.149, 5.47, -7.27], [1.562, 6.334, -7.952], [-4.721, 2.726, -5.414], [-3.151, 5.437, -5.372], [-1.571, 2.728, -5.388], [0.004, 5.445, -5.365], [0.009, -0.004, -5.372], [1.568, 2.726, -5.379], [3.148, 5.457, -5.376], [-6.284, 3.633, -4.813], [3.143, 3.637, -4.808], [-3.15, 3.622, -4.813], [-1.575, 6.351, -4.804], [-1.565, 0.91, -4.811], [-0.002, 3.63, -4.803], [1.574, 6.364, -4.812], [-6.291, 3.632, -2.846], [3.145, 3.632, -2.846], [-3.145, 3.632, -2.846], [-1.573, 6.356, -2.846], [-1.573, 0.908, -2.846], [0.0, 3.632, -2.846], [1.573, 6.356, -2.846], [-4.718, 2.724, -2.178], [-3.145, 5.448, -2.178], [-1.573, 2.724, -2.178], [0.0, 5.448, -2.178], [0.0, 0.0, -2.178], [1.573, 2.724, -2.178], [3.145, 5.448, -2.178], [-4.718, 2.724, -0.286], [-3.145, 5.448, -0.286], [-1.573, 2.724, -0.286], [0.0, 5.448, -0.286], [0.0, 0.0, -0.286], [1.573, 2.724, -0.286], [3.145, 5.448, -0.286], [-6.291, 3.632, 0.286], [3.145, 3.632, 0.286], [-3.145, 3.632, 0.286], [-1.573, 6.356, 0.286], [-1.573, 0.908, 0.286], [0.0, 3.632, 0.286], [1.573, 6.356, 0.286], [-6.291, 3.632, 2.252], [3.145, 3.632, 2.252], [-3.145, 3.632, 2.252], [-1.573, 6.356, 2.252], [-1.573, 0.908, 2.252], [0.0, 3.632, 2.252], [1.573, 6.356, 2.252], [-4.718, 2.724, 2.919], [-3.145, 5.448, 2.919], [-1.573, 2.724, 2.919], [0.0, 5.448, 2.919], [0.0, 0.0, 2.919], [1.573, 2.724, 2.919], [3.145, 5.448, 2.919], [-4.718, 2.721, 4.811], [-3.141, 5.447, 4.813], [-1.572, 2.722, 4.81], [-0.002, 5.448, 4.813], [-0.002, 0.007, 4.81], [1.564, 2.731, 4.81], [3.146, 5.457, 4.811], [-6.29, 3.637, 5.376], [3.143, 3.64, 5.365], [-3.141, 3.623, 5.381], [-1.569, 6.368, 5.379], [-1.574, 0.911, 5.412], [-0.012, 3.634, 5.4], [1.571, 6.352, 5.397], [-6.281, 3.647, 7.327], [-0.04, 3.64, 7.376], [-3.128, 3.593, 7.339], [3.143, 3.642, 7.304], [-1.559, 6.386, 7.335], [-1.565, 0.923, 7.39], [1.551, 6.346, 7.366], [1.575, 2.75, 7.963], [-1.581, 2.712, 8.115], [-3.145, 5.442, 7.905], [-4.72, 2.724, 7.99], [0.02, 0.03, 8.03], [-0.028, 5.453, 8.031], [3.141, 5.44, 8.042], [1.545, 2.74, 9.824], [-3.098, 5.393, 9.739], [0.126, 0.04, 9.93], [-4.747, 2.715, 9.88], [-0.082, 5.472, 9.963], [3.066, 5.393, 10.052], [3.223, 3.484, 10.526], [-1.657, 6.402, 10.418], [-6.206, 3.724, 10.487], [1.479, 6.385, 10.42], [0.055, 3.661, 10.454], [-1.538, 0.703, 10.646], [-3.226, 3.68, 10.457], [-1.574, 2.67, 10.266], [-4.933, 4.678, 11.995], [-2.955, 6.905, 11.934], [1.51, 6.003, 12.299], [-0.101, 3.564, 12.402], [4.1, 6.479, 12.562], [-2.662, 4.004, 12.332], [2.783, 4.296, 13.528], [-0.068, 1.43, 13.485], [-4.129, 2.547, 13.539], [-0.898, 5.566, 13.461], [-1.737, 3.151, 14.322], [-5.741, 4.614, 14.3], [-2.518, 7.447, 14.258], [1.298, 5.941, 14.62], [-6.493, 2.352, 15.078], [-2.533, 0.956, 15.15], [-3.353, 5.087, 14.784], [0.541, 3.677, 15.099], [2.904, 4.1, 15.969], [-1.016, 5.531, 15.957], [-0.181, 1.39, 15.986], [-4.098, 2.818, 15.965], [-5.698, 4.581, 16.815], [-1.755, 3.238, 16.8], [-2.586, 7.313, 16.78], [1.376, 5.966, 16.933], [-6.528, 2.331, 17.63], [-2.519, 0.969, 17.689], [-3.327, 5.054, 17.401], [0.606, 3.654, 17.662], [-1.016, 5.496, 18.447], [2.948, 4.128, 18.468], [-4.134, 2.807, 18.452], [-0.202, 1.421, 18.472], [-5.75, 4.598, 19.375], [-1.76, 3.223, 19.361], [-2.591, 7.337, 19.342], [1.342, 5.978, 19.348], [-6.538, 2.341, 20.192], [-2.563, 0.994, 20.244], [-3.356, 5.042, 20.087], [0.586, 3.686, 20.233], [-1.012, 5.496, 20.898], [3.005, 4.136, 20.887], [-4.206, 2.821, 20.887], [-0.2, 1.451, 20.906], [-1.88, 3.294, 21.895], [-5.646, 4.635, 21.93], [1.355, 5.949, 21.752], [-2.582, 7.262, 21.871]]}}, {"contact_face": "(111)", "contact_strains_percent": [0.9, 0.9], "area_angstrom2": 60.0, "formula": "Al27Ga45N62Ni32Ti21", "electron_barrier_eV": 1.45, "hole_barrier_eV": 2.74, "interface_energy_J_per_m2": 0.63, "rough_electron_barrier_at_the_opposite_face_eV": 1.49, "k_mesh": [4, 4, 1], "largest_force_eV_per_angstrom": 0.114, "relaxation_settled": true, "thickest_mixed_layer_angstrom": 0.5, "contact_atoms": 69, "contact_atoms_over_3.6_angstrom_from_the_semiconductors": 42, "structure_from_the_learned_potential": {"lattice_angstrom": [[6.291, 5.448, 0.0], [-7.864, 2.724, 0.0], [-3.744, -0.805, 36.525]], "species": ["Ni", "Ni", "Ni", "Ga", "Ga", "Ga", "Ga", "Ni", "Ni", "Ni", "Ni", "Ni", "Ti", "Ti", "Ti", "Ga", "N", "N", "N", "N", "Ti", "Ti", "N", "N", "Ga", "Ga", "Ga", "N", "Ga", "Ga", "N", "N", "N", "Ga", "N", "N", "N", "Ga", "Al", "Al", "Al", "Al", "Al", "Al", "Al", "N", "N", "N", "N", "N", "N", "N", "Ga", "Ga", "Ga", "Ga", "Ga", "Ga", "Ga", "N", "N", "N", "N", "N", "N", "N", "Al", "Al", "Al", "Al", "Al", "Al", "Al", "N", "N", "N", "N", "N", "N", "N", "Ga", "Ga", "Ga", "Ga", "Ga", "Ga", "Ga", "N", "N", "N", "N", "N", "N", "N", "Al", "Al", "Al", "Al", "Al", "Al", "Al", "N", "N", "N", "N", "N", "N", "N", "Ga", "Ga", "Ga", "Ga", "Ga", "Ga", "Ga", "N", "N", "N", "N", "N", "N", "N", "Al", "Al", "Al", "Al", "Al", "Al", "Ti", "N", "N", "N", "N", "N", "N", "N", "Ti", "Ti", "Ti", "Ni", "Ni", "Ni", "Ni", "Ga", "Ga", "Ga", "Ga", "Ni", "Ni", "Ni", "Ni", "Ti", "Ti", "Ti", "Ti", "Ni", "Ni", "Ni", "Ni", "Ga", "Ga", "Ga", "Ga", "Ni", "Ni", "Ni", "Ni", "Ti", "Ti", "Ti", "Ti", "Ni", "Ni", "Ni", "Ni", "Ga", "Ga", "Ga", "Ga", "Ni", "Ni", "Ni", "Ni", "Ti", "Ti", "Ti", "Ti"], "cartesian_positions_angstrom": [[-7.31, 2.759, -13.512], [-4.079, 5.378, -13.091], [-3.277, 1.399, -13.438], [1.343, 2.359, -13.085], [-2.422, 3.678, -12.969], [4.523, 4.968, -12.94], [0.679, 6.445, -12.848], [-0.115, 4.103, -12.324], [-1.018, 1.733, -12.167], [-1.673, 6.052, -12.142], [-5.338, 3.384, -11.849], [2.308, 4.57, -12.056], [-3.352, 1.688, -10.762], [-7.853, 2.746, -10.69], [-3.376, 5.28, -10.622], [-1.145, 3.169, -10.267], [-1.662, 6.315, -9.983], [-6.322, 3.576, -9.96], [3.049, 3.524, -9.882], [-1.533, 1.125, -10.033], [1.491, 2.702, -10.48], [0.151, 5.532, -10.343], [-3.047, 3.513, -9.868], [1.67, 6.349, -9.701], [3.136, 3.654, -7.934], [-6.26, 3.599, -7.976], [-1.568, 0.926, -7.989], [1.572, 2.706, -7.298], [-3.158, 3.611, -7.903], [1.608, 6.366, -7.8], [-0.016, 5.451, -7.289], [-0.002, 0.002, -7.335], [-3.158, 5.442, -7.299], [-1.604, 6.351, -7.928], [3.193, 5.445, -7.268], [-1.572, 2.717, -7.268], [-4.722, 2.739, -7.243], [0.004, 3.626, -7.92], [-4.72, 2.734, -5.35], [-3.146, 5.447, -5.379], [-1.571, 2.719, -5.366], [-0.006, 5.446, -5.365], [-0.0, 0.005, -5.396], [1.572, 2.718, -5.378], [3.168, 5.442, -5.362], [-6.299, 3.63, -4.819], [3.145, 3.625, -4.822], [-3.142, 3.634, -4.816], [-1.575, 6.361, -4.832], [-1.564, 0.907, -4.815], [0.002, 3.632, -4.824], [1.577, 6.35, -4.83], [-6.291, 3.632, -2.846], [3.145, 3.632, -2.846], [-3.145, 3.632, -2.846], [-1.573, 6.356, -2.846], [-1.573, 0.908, -2.846], [0.0, 3.632, -2.846], [1.573, 6.356, -2.846], [-4.718, 2.724, -2.178], [-3.145, 5.448, -2.178], [-1.573, 2.724, -2.178], [0.0, 5.448, -2.178], [0.0, 0.0, -2.178], [1.573, 2.724, -2.178], [3.145, 5.448, -2.178], [-4.718, 2.724, -0.286], [-3.145, 5.448, -0.286], [-1.573, 2.724, -0.286], [0.0, 5.448, -0.286], [0.0, 0.0, -0.286], [1.573, 2.724, -0.286], [3.145, 5.448, -0.286], [-6.291, 3.632, 0.286], [3.145, 3.632, 0.286], [-3.145, 3.632, 0.286], [-1.573, 6.356, 0.286], [-1.573, 0.908, 0.286], [0.0, 3.632, 0.286], [1.573, 6.356, 0.286], [-6.291, 3.632, 2.252], [3.145, 3.632, 2.252], [-3.145, 3.632, 2.252], [-1.573, 6.356, 2.252], [-1.573, 0.908, 2.252], [0.0, 3.632, 2.252], [1.573, 6.356, 2.252], [-4.718, 2.724, 2.919], [-3.145, 5.448, 2.919], [-1.573, 2.724, 2.919], [0.0, 5.448, 2.919], [0.0, 0.0, 2.919], [1.573, 2.724, 2.919], [3.145, 5.448, 2.919], [-4.719, 2.728, 4.802], [-3.146, 5.446, 4.795], [-1.57, 2.727, 4.801], [0.001, 5.447, 4.802], [0.01, 0.001, 4.804], [1.572, 2.723, 4.806], [3.141, 5.448, 4.802], [-6.283, 3.638, 5.414], [3.147, 3.626, 5.397], [-3.145, 3.634, 5.395], [-1.578, 6.35, 5.388], [-1.571, 0.905, 5.367], [0.001, 3.634, 5.409], [1.566, 6.362, 5.398], [-1.565, 0.891, 7.294], [-1.585, 6.346, 7.324], [-3.15, 3.629, 7.335], [3.151, 3.623, 7.336], [1.554, 6.38, 7.345], [-0.008, 3.645, 7.359], [-6.262, 3.646, 7.375], [3.138, 5.446, 7.964], [-1.563, 8.162, 7.97], [-1.584, 2.695, 7.993], [-0.021, 5.464, 8.043], [-4.691, 2.735, 8.074], [-3.148, 5.438, 8.067], [1.574, 2.758, 8.076], [3.123, 5.459, 9.8], [-7.779, 2.752, 9.82], [-1.611, 2.58, 9.838], [-0.052, 5.504, 9.919], [-3.142, 5.404, 9.944], [-4.682, 2.774, 9.992], [1.549, 2.772, 10.101], [-6.274, 3.675, 10.374], [1.579, 6.346, 10.429], [-1.553, 0.781, 10.44], [-0.194, 3.664, 10.496], [3.265, 3.73, 10.607], [-1.629, 6.417, 10.588], [-3.049, 3.608, 10.647], [4.758, 4.829, 11.94], [-1.432, 4.072, 12.066], [1.593, 6.277, 12.388], [2.741, 3.633, 12.52], [-1.015, 6.314, 12.592], [-3.756, 3.29, 12.761], [0.03, 1.982, 13.074], [-6.147, 2.874, 13.486], [-2.328, 1.482, 13.646], [-3.111, 5.497, 13.764], [0.764, 4.178, 13.8], [5.678, 5.154, 14.27], [2.354, 2.276, 14.479], [-1.599, 3.628, 14.554], [1.659, 6.445, 14.82], [-0.751, 6.034, 15.157], [3.235, 4.635, 15.086], [-3.916, 3.284, 15.278], [0.034, 1.918, 15.361], [-2.36, 1.474, 16.187], [-6.254, 2.8, 16.076], [0.854, 4.283, 16.244], [-3.092, 5.547, 16.248], [1.604, 6.538, 17.155], [5.559, 5.123, 16.942], [-1.525, 3.76, 17.034], [2.394, 2.4, 16.968], [-0.775, 6.041, 17.751], [3.207, 4.682, 17.624], [-3.883, 3.39, 17.88], [0.051, 1.965, 17.916], [-3.103, 5.637, 18.694], [0.848, 4.24, 18.678], [-6.268, 2.875, 18.644], [-2.297, 1.487, 18.656], [1.627, 6.538, 19.587], [5.595, 5.17, 19.646], [-1.504, 3.779, 19.548], [2.36, 2.408, 19.502], [-0.719, 6.036, 20.386], [3.213, 4.686, 20.351], [-3.867, 3.372, 20.383], [0.051, 2.002, 20.491], [-3.041, 5.671, 21.188], [0.903, 4.269, 21.129], [-6.253, 2.873, 21.061], [-2.313, 1.507, 21.055], [2.455, 2.364, 22.039], [-1.576, 3.79, 22.094], [5.571, 5.178, 22.185], [1.61, 6.561, 22.011]]}, "structure_relaxed_in_r2scan": {"lattice_angstrom": [[6.291, 5.448, 0.0], [-7.864, 2.724, 0.0], [-3.52, -0.837, 36.596]], "species": ["Ni", "Ni", "Ni", "Ga", "Ga", "Ga", "Ga", "Ni", "Ni", "Ni", "Ni", "Ni", "Ti", "Ti", "Ti", "Ga", "N", "N", "N", "N", "Ti", "Ti", "N", "N", "Ga", "Ga", "Ga", "N", "Ga", "Ga", "N", "N", "N", "Ga", "N", "N", "N", "Ga", "Al", "Al", "Al", "Al", "Al", "Al", "Al", "N", "N", "N", "N", "N", "N", "N", "Ga", "Ga", "Ga", "Ga", "Ga", "Ga", "Ga", "N", "N", "N", "N", "N", "N", "N", "Al", "Al", "Al", "Al", "Al", "Al", "Al", "N", "N", "N", "N", "N", "N", "N", "Ga", "Ga", "Ga", "Ga", "Ga", "Ga", "Ga", "N", "N", "N", "N", "N", "N", "N", "Al", "Al", "Al", "Al", "Al", "Al", "Al", "N", "N", "N", "N", "N", "N", "N", "Ga", "Ga", "Ga", "Ga", "Ga", "Ga", "Ga", "N", "N", "N", "N", "N", "N", "N", "Al", "Al", "Al", "Al", "Al", "Al", "Ti", "N", "N", "N", "N", "N", "N", "N", "Ti", "Ti", "Ti", "Ni", "Ni", "Ni", "Ni", "Ga", "Ga", "Ga", "Ga", "Ni", "Ni", "Ni", "Ni", "Ti", "Ti", "Ti", "Ti", "Ni", "Ni", "Ni", "Ni", "Ga", "Ga", "Ga", "Ga", "Ni", "Ni", "Ni", "Ni", "Ti", "Ti", "Ti", "Ti", "Ni", "Ni", "Ni", "Ni", "Ga", "Ga", "Ga", "Ga", "Ni", "Ni", "Ni", "Ni", "Ti", "Ti", "Ti", "Ti"], "cartesian_positions_angstrom": [[-7.454, 2.814, -13.572], [-4.301, 5.461, -12.82], [-3.443, 1.532, -13.408], [1.183, 2.39, -13.205], [-2.6, 3.768, -13.003], [4.362, 5.029, -13.052], [0.483, 6.499, -13.053], [-0.276, 4.109, -12.348], [-1.156, 1.769, -12.252], [-1.814, 6.114, -12.282], [-5.408, 3.327, -11.946], [2.094, 4.783, -12.242], [-3.343, 1.771, -10.751], [-7.925, 2.824, -10.784], [-3.292, 5.278, -10.569], [-1.044, 3.167, -10.269], [-1.65, 6.402, -9.988], [-6.406, 3.656, -10.01], [3.126, 3.406, -9.761], [-1.55, 1.153, -9.989], [1.666, 2.741, -10.676], [0.123, 5.694, -10.588], [-2.968, 3.52, -9.816], [1.717, 6.231, -9.783], [3.147, 3.624, -7.882], [-6.27, 3.624, -8.041], [-1.57, 0.925, -8.001], [1.567, 2.698, -7.262], [-3.135, 3.606, -7.889], [1.609, 6.343, -7.885], [-0.005, 5.451, -7.288], [0.007, 0.009, -7.33], [-3.12, 5.437, -7.263], [-1.583, 6.365, -7.967], [3.189, 5.442, -7.258], [-1.564, 2.703, -7.232], [-4.73, 2.726, -7.279], [0.006, 3.618, -7.951], [-4.725, 2.727, -5.384], [-3.133, 5.444, -5.374], [-1.565, 2.714, -5.362], [-0.001, 5.446, -5.385], [0.006, 0.003, -5.414], [1.569, 2.712, -5.378], [3.165, 5.446, -5.372], [-6.294, 3.626, -4.803], [3.149, 3.625, -4.806], [-3.145, 3.627, -4.801], [-1.566, 6.362, -4.81], [-1.558, 0.9, -4.796], [0.004, 3.634, -4.799], [1.579, 6.352, -4.813], [-6.291, 3.632, -2.846], [3.145, 3.632, -2.846], [-3.145, 3.632, -2.846], [-1.573, 6.356, -2.846], [-1.573, 0.908, -2.846], [0.0, 3.632, -2.846], [1.573, 6.356, -2.846], [-4.718, 2.724, -2.178], [-3.145, 5.448, -2.178], [-1.573, 2.724, -2.178], [0.0, 5.448, -2.178], [0.0, 0.0, -2.178], [1.573, 2.724, -2.178], [3.145, 5.448, -2.178], [-4.718, 2.724, -0.286], [-3.145, 5.448, -0.286], [-1.573, 2.724, -0.286], [0.0, 5.448, -0.286], [0.0, 0.0, -0.286], [1.573, 2.724, -0.286], [3.145, 5.448, -0.286], [-6.291, 3.632, 0.286], [3.145, 3.632, 0.286], [-3.145, 3.632, 0.286], [-1.573, 6.356, 0.286], [-1.573, 0.908, 0.286], [0.0, 3.632, 0.286], [1.573, 6.356, 0.286], [-6.291, 3.632, 2.252], [3.145, 3.632, 2.252], [-3.145, 3.632, 2.252], [-1.573, 6.356, 2.252], [-1.573, 0.908, 2.252], [0.0, 3.632, 2.252], [1.573, 6.356, 2.252], [-4.718, 2.724, 2.919], [-3.145, 5.448, 2.919], [-1.573, 2.724, 2.919], [0.0, 5.448, 2.919], [0.0, 0.0, 2.919], [1.573, 2.724, 2.919], [3.145, 5.448, 2.919], [-4.723, 2.719, 4.814], [-3.15, 5.438, 4.806], [-1.572, 2.718, 4.813], [-0.002, 5.438, 4.814], [0.006, -0.008, 4.816], [1.569, 2.714, 4.818], [3.138, 5.439, 4.815], [-6.287, 3.628, 5.4], [3.144, 3.617, 5.388], [-3.148, 3.625, 5.384], [-1.579, 6.339, 5.379], [-1.574, 0.896, 5.361], [-0.002, 3.625, 5.402], [1.563, 6.353, 5.389], [-1.573, 0.872, 7.308], [-1.586, 6.323, 7.335], [-3.154, 3.614, 7.344], [3.138, 3.6, 7.353], [1.55, 6.36, 7.358], [-0.011, 3.625, 7.378], [-6.271, 3.634, 7.386], [3.133, 5.427, 7.945], [-1.568, 8.139, 7.95], [-1.593, 2.678, 7.978], [-0.021, 5.445, 8.035], [-4.699, 2.719, 8.05], [-3.148, 5.42, 8.047], [1.564, 2.734, 8.053], [3.128, 5.416, 9.809], [-7.806, 2.7, 9.822], [-1.632, 2.555, 9.848], [-0.043, 5.48, 9.941], [-3.152, 5.396, 9.954], [-4.692, 2.752, 9.99], [1.516, 2.73, 10.122], [-6.296, 3.635, 10.335], [1.588, 6.333, 10.406], [-1.559, 0.76, 10.397], [-0.2, 3.625, 10.454], [3.207, 3.662, 10.509], [-1.62, 6.373, 10.577], [-3.076, 3.589, 10.619], [4.799, 4.903, 12.02], [-1.446, 4.089, 12.048], [1.719, 6.28, 12.366], [2.785, 3.79, 12.462], [-0.918, 6.282, 12.673], [-3.746, 3.307, 12.765], [0.094, 2.08, 13.031], [-6.108, 2.924, 13.511], [-2.252, 1.567, 13.664], [-3.093, 5.547, 13.727], [0.74, 4.288, 13.743], [5.744, 5.217, 14.242], [2.382, 2.378, 14.374], [-1.588, 3.706, 14.552], [1.672, 6.593, 14.746], [-0.737, 6.129, 15.197], [3.252, 4.727, 15.036], [-3.907, 3.389, 15.284], [0.069, 1.998, 15.331], [-2.344, 1.552, 16.169], [-6.233, 2.924, 16.131], [0.889, 4.408, 16.162], [-3.058, 5.64, 16.18], [1.618, 6.592, 17.116], [5.572, 5.181, 16.925], [-1.496, 3.822, 17.018], [2.409, 2.505, 16.907], [-0.747, 6.086, 17.789], [3.23, 4.745, 17.591], [-3.924, 3.43, 17.815], [0.067, 1.968, 17.84], [-3.079, 5.661, 18.643], [0.878, 4.277, 18.625], [-6.237, 2.909, 18.665], [-2.292, 1.541, 18.621], [1.623, 6.531, 19.572], [5.598, 5.166, 19.599], [-1.442, 3.799, 19.543], [2.43, 2.466, 19.457], [-0.722, 6.06, 20.4], [3.227, 4.731, 20.328], [-3.848, 3.387, 20.329], [0.091, 1.993, 20.391], [-3.082, 5.687, 21.101], [0.897, 4.26, 21.065], [-6.229, 2.863, 21.098], [-2.279, 1.552, 21.011], [2.44, 2.384, 21.999], [-1.512, 3.81, 22.056], [5.636, 5.225, 22.159], [1.643, 6.568, 22.016]]}}], "notes_on_the_results": {"notes": ["in cells 1 and 2 one or more of the contact's atoms have at least four N neighbours, as in their nitride, which the mixed layer's thickness can miss; the barrier is that of this reacted interface", "the search could add or remove atoms at the chemical potentials given, as if from a reservoir, and the interface energy includes what that gained; had the two crystals been their only source, with pure elements left over or the alloy's proportions shifted, the same cells would give 1.98 J/m², or less if those elements reacted in turn"]}, "run_times": ["structure search with the learned potential PET-MAD, 2 runs (186 to 187 atoms): 945 to 951 s each on 16 vCPUs (AMD EPYC).", "r²SCAN relaxation in our DFT code, 2 runs (186 to 187 atoms): 332 to 489 s each on 16 vCPUs (AMD EPYC).", "r²SCAN single point in our DFT code (186 atoms): 1,837 s on 16 vCPUs (AMD EPYC).", "r²SCAN single point in our DFT code (187 atoms): 224 s on 16 vCPUs (AMD EPYC)."]}